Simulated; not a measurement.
{"formula": "LiIn3Cl6", "space_group": "Fm-3m", "property": "relaxed structure and formation energy", "method": {"name": "r²SCAN+rVV10", "program": "dft"}, "notes": ["A learned potential took the relaxation's first steps, and DFT finished it. No distortion of lower symmetry was looked for, except any that an order of spins or orbitals brings, so the crystal may be unstable against one.", "The hull is built from a list of measured and predicted phases of these elements, in the same method. Most of those were relaxed by a learned potential and then loosely by DFT, which in a few left the potential's cell as it was.", "A label such as In1 counts that element's sites, in the structure's order.", "The formation energy is relative to bcc Li, fcc In and Cl₂ molecules.", "Our list of phases has no other structure of this formula, so none was compared.", "The gap of a halide in r²SCAN+rVV10 is typically 25 to 35% too narrow, by our tests."], "structure": {"cell": {"a": 9.984}, "sites": [["Li", "4a", 0, 0, 0], ["In", "4b", 0.5, 0.5, 0.5], ["In", "8c", 0.25, 0.25, 0.25], ["Cl", "24e", 0.2496, 0, 0]], "relaxed_in": "r²SCAN+rVV10", "before_relaxation": {"source": "a calculated one from the Open Quantum Materials Database", "space_group": "Fm-3m", "cell": {"a": 10.089}, "sites": [["Li", "4a", 0, 0, 0], ["In", "4b", 0.5, 0.5, 0.5], ["In", "8c", 0.25, 0.25, 0.25], ["Cl", "24e", 0.2498, 0, 0]]}}, "values": {"formation_energy_eV_per_atom": -1.402, "energy_above_hull_meV_per_atom": 19, "cohesive_energy_eV_per_atom": 3.15, "band_gap_eV": 2.94, "gap_is_direct": false, "least_direct_gap_eV": 3.65, "density_g_per_cm3": 3.76, "volume_Å3_per_atom": 24.88, "magnetic_order": "none", "dimensions_of_bonding": 3, "is_polar": false, "nearest_neighbours_Å": {"Li–Cl": 2.49, "In–Cl": 2.5}, "neighbours": {"Li": "6 Cl at 2.49 Å [LiCl₆ octahedron]", "In1": "6 Cl at 2.50 Å [InCl₆ octahedron]", "In2": "12 Cl at 3.53 Å [InCl₁₂ cuboctahedron]", "Cl": "1 Li at 2.49 Å and 5 In (1 at 2.50 and 4 at 3.53 Å)"}, "lowest_mixture_of_other_formulas": [{"formula": "In7Cl9", "space_group": "Pa-3", "share_of_atoms": 0.533, "formation_energy_eV_per_atom": -1.137, "structure_is_from": "the Materials Project"}, {"formula": "InCl3", "space_group": "C2/m", "share_of_atoms": 0.267, "formation_energy_eV_per_atom": -1.461, "structure_is_by_analogy": true}, {"formula": "LiCl", "space_group": "Fm-3m", "share_of_atoms": 0.2, "formation_energy_eV_per_atom": -2.126, "structure_is_from": "the Materials Project"}], "energy_above_that_mixture_meV_per_atom": 19}, "notes_on_the_results": {"notes": ["Through its 6 Cl, Li shares faces with 8 In, and corners with 6 In. Through its 6 Cl, In1 shares faces with 8 In, and corners with 6 Li. Through its 12 Cl, In2 shares faces with 4 Li and 10 In, and corners with 12 In.", "No moments survive from a start with parallel spins.", "The band gap is indirect, from X to Γ. The least direct gap lies at Γ."], "on_the_method": {"known_error": "On compounds with a large volume per atom in our tests, it missed measured formation enthalpies by 0.06 eV per atom and volumes by 1.7% on average. Its competing phases and elements may have used any of our builds. Put on one zero, their energies agreed within 0.13 meV per atom in nine of ten, but about one magnetic run in fifty ended in another state."}}, "run_times": {"relaxation_and_ground_state": ["The learned potential PET-MAD, first guess at the structure, which DFT may not use (10 atoms): 8 s on 4 vCPUs (AMD EPYC).", "r²SCAN+rVV10 single point (10 atoms, 4×4×4 k-mesh, spin-polarised): 12 s on 4 vCPUs (Intel Xeon).", "r²SCAN+rVV10 relaxation (10 atoms, 4×4×4 k-mesh, 5 steps): 13 s on 4 vCPUs (Intel Xeon).", "r²SCAN+rVV10 relaxation (10 atoms, 6×6×6 k-mesh, 2 steps): 11 s on 16 vCPUs (Intel Xeon).", "r²SCAN+rVV10 single point with band energies, 2 runs (10 atoms, 4×4×4 k-mesh): 7 s (bands at 5 k-points) and 10 s (bands at 20 k-points) on 4 vCPUs (Intel Xeon).", "Together these used 6.3 vCPU-minutes."]}}